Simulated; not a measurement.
{"series": "Crystals in P6_3/mmc with 2 Ni and 2 X in the primitive cell (further candidates)", "what_changes": "the element X, and at times its site or the structure's type", "about": "These values are gathered from the members' own records, and the series may have further members that aren't given here. A pair of members is compared in the methods that have both. The methods disagree on it if two put it in opposite orders, each by more than any stated margin, and it's otherwise too close to tell if one is within that margin. Signs are counted likewise. A percentage is null where the mean size is within the margin. Agreement between methods doesn't show that they're right.", "quantities": [{"quantity": "the mean ρλ at 295 K, in 1e-16 Ω m²", "methods_and_checks": ["Plane-wave PAW DFT, on perfect crystals, each at its functional's own 0 K lattice."], "members": [{"member": "NiAs (space group P6_3/mmc)", "note": "Its lattice has imaginary harmonic phonons at 295 K in PBEsol and RPBE, of up to 2.5i meV. Whether the real crystal keeps this structure wasn't calculated. In HSE06 the program warned of a possible lower state, with a gap or unpaired spins, though true metals can get that warning too. A search of the primitive cell found none.", "r²SCAN": 8.49, "PBEsol": 8.0, "RPBE": 8.23, "r²SCAN with spin–orbit coupling": 8.54, "LAK": 8.91, "TASK": 8.57, "HSE06": 9.11}, {"member": "NiSb (space group P6_3/mmc)", "note": "In HSE06 the program warned of a possible lower state, with a gap or unpaired spins, though true metals can get that warning too. A search of the primitive cell found none.", "r²SCAN": 10.1, "PBEsol": 9.59, "RPBE": 9.73, "r²SCAN with spin–orbit coupling": 10.2, "LAK": 10.5, "TASK": 10.1, "HSE06": 10.5}, {"member": "NiBi (space group P6_3/mmc)", "note": "In HSE06 the program warned of a possible lower state, with a gap or unpaired spins, though true metals can get that warning too. A search of the primitive cell found none.", "r²SCAN": 9.04, "PBEsol": 8.74, "RPBE": 9.13, "r²SCAN with spin–orbit coupling": 10.1, "LAK": 9.22, "TASK": 9.01, "HSE06": 9.52}], "agreement": {"margin": 0.05, "all methods": {"on_each_member's_sign": {"agree": 3, "disagree": 0}, "on_each_pair's_order": {"agree": 3, "disagree": 0}}, "PBEsol against r²SCAN": {"on_each_member's_sign": {"agree": 3, "disagree": 0}, "on_each_pair's_order": {"agree": 3, "disagree": 0}, "mean_difference": -0.433, "mean_absolute_difference_as_percent_of_the_mean_size": 4.7, "mean_absolute_difference_in_changes_between_members_as_percent_of_their_mean_size": 13.0}, "RPBE against r²SCAN": {"on_each_member's_sign": {"agree": 3, "disagree": 0}, "on_each_pair's_order": {"agree": 3, "disagree": 0}, "mean_difference": -0.18, "mean_absolute_difference_as_percent_of_the_mean_size": 2.6, "mean_absolute_difference_in_changes_between_members_as_percent_of_their_mean_size": 28.6}, "r²SCAN with spin–orbit coupling against r²SCAN": {"on_each_member's_sign": {"agree": 3, "disagree": 0}, "on_each_pair's_order": {"agree": 3, "disagree": 0}, "mean_difference": 0.403, "mean_absolute_difference_as_percent_of_the_mean_size": 4.4, "mean_absolute_difference_in_changes_between_members_as_percent_of_their_mean_size": 62.7}, "LAK against r²SCAN": {"on_each_member's_sign": {"agree": 3, "disagree": 0}, "on_each_pair's_order": {"agree": 3, "disagree": 0}, "mean_difference": 0.333, "mean_absolute_difference_as_percent_of_the_mean_size": 3.6, "mean_absolute_difference_in_changes_between_members_as_percent_of_their_mean_size": 14.9}, "TASK against r²SCAN": {"on_each_member's_sign": {"agree": 3, "disagree": 0}, "on_each_pair's_order": {"agree": 3, "disagree": 0}, "mean_difference": 0.0167, "mean_absolute_difference_as_percent_of_the_mean_size": 0.4, "mean_absolute_difference_in_changes_between_members_as_percent_of_their_mean_size": 6.8}, "HSE06 against r²SCAN": {"on_each_member's_sign": {"agree": 3, "disagree": 0}, "on_each_pair's_order": {"agree": 3, "disagree": 0}, "mean_difference": 0.5, "mean_absolute_difference_as_percent_of_the_mean_size": 5.4, "mean_absolute_difference_in_changes_between_members_as_percent_of_their_mean_size": 13.7}}}, {"quantity": "the bulk's mean phonon-limited resistivity at 295 K, in µΩ cm", "methods_and_checks": ["Plane-wave PAW DFT, on perfect crystals, each at its functional's own 0 K lattice. The linearised Boltzmann equation was solved with harmonic phonons and their couplings from density-functional perturbation theory. It leaves out thermal expansion, anharmonicity, defects, and scattering by other electrons or by spins. A mean resistivity is that of the mean conductivity. A mean free path is the Fermi surface's ρλ over the resistivity, unless it's weighted by the current. This method missed its lab check. At room temperature the main method differed from the measured phonon-limited resistivities of 10 compounds by a factor of 1.6 on average (7 too low). Studies of one compound can differ by 70%. It differed from 16 less certain values, most of which include defects' resistance, by a factor of 1.9 on average (15 too low)."], "members": [{"member": "NiAs (space group P6_3/mmc)", "note": "Its lattice has imaginary harmonic phonons at 295 K in PBEsol and RPBE, of up to 2.5i meV. Whether the real crystal keeps this structure wasn't calculated.", "r²SCAN": 14.7}, {"member": "NiSb (space group P6_3/mmc)", "r²SCAN": 8.25, "PBEsol": 8.58, "RPBE": 10.8, "r²SCAN with spin–orbit coupling": 8.65}, {"member": "NiBi (space group P6_3/mmc)", "r²SCAN": 10.1, "PBEsol": 9.38, "RPBE": 11.2, "r²SCAN with spin–orbit coupling": 13.6}], "agreement": {"margin": 0.05, "all methods": {"on_each_member's_sign": {"agree": 2, "disagree": 0}, "on_each_pair's_order": {"agree": 1, "disagree": 0}}, "PBEsol against r²SCAN": {"on_each_member's_sign": {"agree": 2, "disagree": 0}, "on_each_pair's_order": {"agree": 1, "disagree": 0}, "mean_difference": -0.195, "mean_absolute_difference_as_percent_of_the_mean_size": 5.7, "mean_absolute_difference_in_changes_between_members_as_percent_of_their_mean_size": 56.8}, "RPBE against r²SCAN": {"on_each_member's_sign": {"agree": 2, "disagree": 0}, "on_each_pair's_order": {"agree": 1, "disagree": 0}, "mean_difference": 1.83, "mean_absolute_difference_as_percent_of_the_mean_size": 19.9, "mean_absolute_difference_in_changes_between_members_as_percent_of_their_mean_size": 78.4}, "r²SCAN with spin–orbit coupling against r²SCAN": {"on_each_member's_sign": {"agree": 2, "disagree": 0}, "on_each_pair's_order": {"agree": 1, "disagree": 0}, "mean_difference": 1.95, "mean_absolute_difference_as_percent_of_the_mean_size": 21.3, "mean_absolute_difference_in_changes_between_members_as_percent_of_their_mean_size": 167.6}}}, {"quantity": "the mean resistivity of a 10 nm square line with diffuse walls at 295 K, in µΩ cm", "methods_and_checks": ["Plane-wave PAW DFT, on perfect crystals, each at its functional's own 0 K lattice. Each film or square line is a flawless single crystal at 295 K, with the bulk's bands, and with walls that are assumed to scatter every electron diffusely. Grain boundaries, liners, surface states and confinement are left out, so the narrowest widths only show that model's limit. It's solved in the relaxation-time approximation, in which each state takes the transport time of the nearest patch of the Fermi surface in the bulk's full Boltzmann solution for scattering by phonons. A mean is over 192 evenly spread orientations, as for long grains in series. This model passed its lab check on elemental metals' films. With diffuse faces the main method differed from 16 measured rises in resistivity of thin single-crystal films, of 6 elemental metals and nearly all from one laboratory, by 39% on average (12 too low), where our limit for passing is 50%, and gave about half of the one magnet's. It differed from 12 less certain values by a factor of 1.5 on average. An earlier study of this model missed a stricter limit on more films. Lines are unchecked. No compound has a firm check."], "members": [{"member": "NiAs (space group P6_3/mmc)", "note": "Its lattice has imaginary harmonic phonons at 295 K in PBEsol and RPBE, of up to 2.5i meV. Whether the real crystal keeps this structure wasn't calculated.", "r²SCAN": 22.9}, {"member": "NiSb (space group P6_3/mmc)", "r²SCAN": 18.2, "PBEsol": 18.3, "RPBE": 20.6, "r²SCAN with spin–orbit coupling": 18.8}, {"member": "NiBi (space group P6_3/mmc)", "r²SCAN": 19.5, "PBEsol": 18.6, "RPBE": 20.8, "r²SCAN with spin–orbit coupling": 24.2}], "agreement": {"margin": 0.2, "all methods": {"on_each_member's_sign": {"agree": 2, "disagree": 0}, "on_each_pair's_order": {"agree": 0, "disagree": 0, "too_close_to_tell": 1}}, "PBEsol against r²SCAN": {"on_each_member's_sign": {"agree": 2, "disagree": 0}, "on_each_pair's_order": {"agree": 1, "disagree": 0}, "mean_difference": -0.4, "mean_absolute_difference_as_percent_of_the_mean_size": 2.7, "mean_absolute_difference_in_changes_between_members_as_percent_of_their_mean_size": 76.9}, "RPBE against r²SCAN": {"on_each_member's_sign": {"agree": 2, "disagree": 0}, "on_each_pair's_order": {"agree": 0, "disagree": 0, "too_close_to_tell": 1}, "mean_difference": 1.85, "mean_absolute_difference_as_percent_of_the_mean_size": 9.8, "mean_absolute_difference_in_changes_between_members_as_percent_of_their_mean_size": 84.6}, "r²SCAN with spin–orbit coupling against r²SCAN": {"on_each_member's_sign": {"agree": 2, "disagree": 0}, "on_each_pair's_order": {"agree": 1, "disagree": 0}, "mean_difference": 2.65, "mean_absolute_difference_as_percent_of_the_mean_size": 14.1, "mean_absolute_difference_in_changes_between_members_as_percent_of_their_mean_size": 315.4}}}]}